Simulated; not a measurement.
{"series": "Wet etching by Cl₂, as an oxidant, with 3 further water molecules: Si–SiH₃, with OH or SiH₃ on the centre", "what_changes": "the number of SiH₃ groups on the centre", "about": "These values are gathered from the members' own records, and the series may have further members that aren't given here. A pair of members is compared in the methods that have both. The methods disagree on it if two put it in opposite orders, each by more than any stated margin, and it's otherwise too close to tell if one is within that margin. Signs are counted likewise. A percentage is null where the mean size is within the margin. Agreement between methods doesn't show that they're right.", "quantities": [{"quantity": "the free-energy barrier at 25 °C, in kJ/mol, as the largest rise from the separate reactants, their complex or an intermediate", "methods_and_checks": ["Each cluster is a free molecule, whose name gives the bond that breaks after a dash, or as atoms 1 and 2 of its SMILES, and one step's rate isn't a film's etch rate. The functionals' values are def2-TZVPD single points by PySCF 2.15.1, in SMD water unless another continuum is named, on B3LYP-D4's structures, which a learned potential proposed, and with B3LYP-D4's vibrations. Any CCSD(T) is Psi4 1.11's DLPNO, with MP2's correction to the basis limit and ωB97M-V's solvation. The separate reactants are the cluster alone, and the etchant with its waters, each at 1 mol/L but for water, which is pure. Every method's barrier is along the path whose top is the lowest found by ωB97M-V, though it may start from a minimum beside that path, and every method's highest free energy is on that same path, which needn't be the lowest by the other methods. These calculations missed their check against measurements. ωB97M-V's barriers are 13 kJ/mol (17%) off on average for molecules in water, and order 49 of 53 clearly different pairs rightly, but its differences are about as far off as the measured ones are large. Against films' etch rates it's 27 kJ/mol (30%) off for Si, Ge and their compounds, and 44 (54%) too low for metals' oxides. It orders only 24 of 35 clear pairs of films rightly, and wrongly makes nitride faster than silica in dilute HF, and Ge slower than Si in H₂O₂.", "The products' complex is the lowest oxidised form that was found, which may lie further steps beyond the last saddle."], "members": [{"member": "Si(OH)₃–SiH₃", "note": "Oxidation in one step.", "ωB97M-V": 84.5, "PBE0-D3(BJ)": 59.5, "r²SCAN-D4": 44.2, "LC-ωPBE-D3(BJ)": 97.3, "CCSD(T)": 85.0, "ωB97M-V in C-PCM": 85.1}, {"member": "Si(SiH₃)(OH)₂–SiH₃", "note": "Oxidation in one step.", "ωB97M-V": 68.9, "PBE0-D3(BJ)": 48.0, "r²SCAN-D4": 36.6, "LC-ωPBE-D3(BJ)": 79.5, "CCSD(T)": 70.3, "ωB97M-V in C-PCM": 72.0}, {"member": "Si(SiH₃)₂(OH)–SiH₃", "note": "Oxidation in one step.", "ωB97M-V": 73.1, "PBE0-D3(BJ)": 49.6, "r²SCAN-D4": 39.2, "LC-ωPBE-D3(BJ)": 84.3, "ωB97M-V in C-PCM": 77.3}], "agreement": {"margin": 4.0, "all methods": {"on_each_member's_sign": {"agree": 3, "disagree": 0}, "on_each_pair's_order": {"agree": 2, "disagree": 0, "too_close_to_tell": 1}}, "PBE0-D3(BJ) against ωB97M-V": {"on_each_member's_sign": {"agree": 3, "disagree": 0}, "on_each_pair's_order": {"agree": 2, "disagree": 0, "too_close_to_tell": 1}, "mean_difference": -23.1, "mean_absolute_difference_as_percent_of_the_mean_size": 30.6, "mean_absolute_difference_in_changes_between_members_as_percent_of_their_mean_size": 26.3}, "r²SCAN-D4 against ωB97M-V": {"on_each_member's_sign": {"agree": 3, "disagree": 0}, "on_each_pair's_order": {"agree": 2, "disagree": 0, "too_close_to_tell": 1}, "mean_difference": -35.5, "mean_absolute_difference_as_percent_of_the_mean_size": 47.0, "mean_absolute_difference_in_changes_between_members_as_percent_of_their_mean_size": 51.3}, "LC-ωPBE-D3(BJ) against ωB97M-V": {"on_each_member's_sign": {"agree": 3, "disagree": 0}, "on_each_pair's_order": {"agree": 3, "disagree": 0}, "mean_difference": 11.5, "mean_absolute_difference_as_percent_of_the_mean_size": 15.3, "mean_absolute_difference_in_changes_between_members_as_percent_of_their_mean_size": 14.1}, "ωB97M-V in C-PCM against ωB97M-V": {"on_each_member's_sign": {"agree": 3, "disagree": 0}, "on_each_pair's_order": {"agree": 3, "disagree": 0}, "mean_difference": 2.63, "mean_absolute_difference_as_percent_of_the_mean_size": 3.5, "mean_absolute_difference_in_changes_between_members_as_percent_of_their_mean_size": 23.1}, "CCSD(T) against ωB97M-V": {"on_each_member's_sign": {"agree": 2, "disagree": 0}, "on_each_pair's_order": {"agree": 1, "disagree": 0}, "mean_difference": 0.95, "mean_absolute_difference_as_percent_of_the_mean_size": 1.2, "mean_absolute_difference_in_changes_between_members_as_percent_of_their_mean_size": 5.8}}}, {"quantity": "the path's highest free energy above the separate reactants at 25 °C, in kJ/mol", "methods_and_checks": ["Each cluster is a free molecule, whose name gives the bond that breaks after a dash, or as atoms 1 and 2 of its SMILES, and one step's rate isn't a film's etch rate. The functionals' values are def2-TZVPD single points by PySCF 2.15.1, in SMD water unless another continuum is named, on B3LYP-D4's structures, which a learned potential proposed, and with B3LYP-D4's vibrations. Any CCSD(T) is Psi4 1.11's DLPNO, with MP2's correction to the basis limit and ωB97M-V's solvation. The separate reactants are the cluster alone, and the etchant with its waters, each at 1 mol/L but for water, which is pure. Every method's barrier is along the path whose top is the lowest found by ωB97M-V, though it may start from a minimum beside that path, and every method's highest free energy is on that same path, which needn't be the lowest by the other methods. These calculations missed their check against measurements. ωB97M-V's barriers are 13 kJ/mol (17%) off on average for molecules in water, and order 49 of 53 clearly different pairs rightly, but its differences are about as far off as the measured ones are large. Against films' etch rates it's 27 kJ/mol (30%) off for Si, Ge and their compounds, and 44 (54%) too low for metals' oxides. It orders only 24 of 35 clear pairs of films rightly, and wrongly makes nitride faster than silica in dilute HF, and Ge slower than Si in H₂O₂.", "The products' complex is the lowest oxidised form that was found, which may lie further steps beyond the last saddle."], "members": [{"member": "Si(OH)₃–SiH₃", "ωB97M-V": 84.5, "PBE0-D3(BJ)": 59.5, "r²SCAN-D4": 44.2, "LC-ωPBE-D3(BJ)": 97.3, "CCSD(T)": 85.0, "ωB97M-V in C-PCM": 85.1}, {"member": "Si(SiH₃)(OH)₂–SiH₃", "ωB97M-V": 68.9, "PBE0-D3(BJ)": 48.0, "r²SCAN-D4": 36.6, "LC-ωPBE-D3(BJ)": 79.5, "CCSD(T)": 70.3, "ωB97M-V in C-PCM": 72.0}, {"member": "Si(SiH₃)₂(OH)–SiH₃", "ωB97M-V": 73.1, "PBE0-D3(BJ)": 49.6, "r²SCAN-D4": 39.2, "LC-ωPBE-D3(BJ)": 84.3, "ωB97M-V in C-PCM": 77.3}], "agreement": {"margin": 4.0, "all methods": {"on_each_member's_sign": {"agree": 3, "disagree": 0}, "on_each_pair's_order": {"agree": 2, "disagree": 0, "too_close_to_tell": 1}}, "PBE0-D3(BJ) against ωB97M-V": {"on_each_member's_sign": {"agree": 3, "disagree": 0}, "on_each_pair's_order": {"agree": 2, "disagree": 0, "too_close_to_tell": 1}, "mean_difference": -23.1, "mean_absolute_difference_as_percent_of_the_mean_size": 30.6, "mean_absolute_difference_in_changes_between_members_as_percent_of_their_mean_size": 26.3}, "r²SCAN-D4 against ωB97M-V": {"on_each_member's_sign": {"agree": 3, "disagree": 0}, "on_each_pair's_order": {"agree": 2, "disagree": 0, "too_close_to_tell": 1}, "mean_difference": -35.5, "mean_absolute_difference_as_percent_of_the_mean_size": 47.0, "mean_absolute_difference_in_changes_between_members_as_percent_of_their_mean_size": 51.3}, "LC-ωPBE-D3(BJ) against ωB97M-V": {"on_each_member's_sign": {"agree": 3, "disagree": 0}, "on_each_pair's_order": {"agree": 3, "disagree": 0}, "mean_difference": 11.5, "mean_absolute_difference_as_percent_of_the_mean_size": 15.3, "mean_absolute_difference_in_changes_between_members_as_percent_of_their_mean_size": 14.1}, "ωB97M-V in C-PCM against ωB97M-V": {"on_each_member's_sign": {"agree": 3, "disagree": 0}, "on_each_pair's_order": {"agree": 3, "disagree": 0}, "mean_difference": 2.63, "mean_absolute_difference_as_percent_of_the_mean_size": 3.5, "mean_absolute_difference_in_changes_between_members_as_percent_of_their_mean_size": 23.1}, "CCSD(T) against ωB97M-V": {"on_each_member's_sign": {"agree": 2, "disagree": 0}, "on_each_pair's_order": {"agree": 1, "disagree": 0}, "mean_difference": 0.95, "mean_absolute_difference_as_percent_of_the_mean_size": 1.2, "mean_absolute_difference_in_changes_between_members_as_percent_of_their_mean_size": 5.8}}}, {"quantity": "the free energy of the whole reaction with the neutral reagent, between separate molecules with no explicit water at 25 °C, in kJ/mol", "methods_and_checks": ["Each cluster is a free molecule, whose name gives the bond that breaks after a dash, or as atoms 1 and 2 of its SMILES, and one step's rate isn't a film's etch rate. The functionals' values are def2-TZVPD single points by PySCF 2.15.1, in SMD water unless another continuum is named, on B3LYP-D4's structures, which a learned potential proposed, and with B3LYP-D4's vibrations. Any CCSD(T) is Psi4 1.11's DLPNO, with MP2's correction to the basis limit and ωB97M-V's solvation. The separate reactants are the cluster alone, and the etchant with its waters, each at 1 mol/L but for water, which is pure.", "Against eight measured equilibria, ωB97M-V's net reactions are 28 kJ/mol (109%) too favourable for the four in which HF replaces a borate's OH, and 6 (47%) off on average for the rest."], "members": [{"member": "Si(OH)₃–SiH₃", "ωB97M-V": -391.3, "PBE0-D3(BJ)": -375.4, "r²SCAN-D4": -388.1, "LC-ωPBE-D3(BJ)": -387.7, "CCSD(T)": -389.5, "ωB97M-V in C-PCM": -389.5}, {"member": "Si(SiH₃)(OH)₂–SiH₃", "ωB97M-V": -395.7, "PBE0-D3(BJ)": -378.1, "r²SCAN-D4": -390.3, "LC-ωPBE-D3(BJ)": -391.1, "CCSD(T)": -393.2, "ωB97M-V in C-PCM": -393.9}, {"member": "Si(SiH₃)₂(OH)–SiH₃", "ωB97M-V": -377.8, "PBE0-D3(BJ)": -359.5, "r²SCAN-D4": -370.9, "LC-ωPBE-D3(BJ)": -372.2, "CCSD(T)": -374.9, "ωB97M-V in C-PCM": -375.5}], "agreement": {"margin": 4.0, "all methods": {"on_each_member's_sign": {"agree": 3, "disagree": 0}, "on_each_pair's_order": {"agree": 2, "disagree": 0, "too_close_to_tell": 1}}, "PBE0-D3(BJ) against ωB97M-V": {"on_each_member's_sign": {"agree": 3, "disagree": 0}, "on_each_pair's_order": {"agree": 2, "disagree": 0, "too_close_to_tell": 1}, "mean_difference": 17.3, "mean_absolute_difference_as_percent_of_the_mean_size": 4.4, "mean_absolute_difference_in_changes_between_members_as_percent_of_their_mean_size": 13.4}, "r²SCAN-D4 against ωB97M-V": {"on_each_member's_sign": {"agree": 3, "disagree": 0}, "on_each_pair's_order": {"agree": 2, "disagree": 0, "too_close_to_tell": 1}, "mean_difference": 5.17, "mean_absolute_difference_as_percent_of_the_mean_size": 1.3, "mean_absolute_difference_in_changes_between_members_as_percent_of_their_mean_size": 20.7}, "LC-ωPBE-D3(BJ) against ωB97M-V": {"on_each_member's_sign": {"agree": 3, "disagree": 0}, "on_each_pair's_order": {"agree": 2, "disagree": 0, "too_close_to_tell": 1}, "mean_difference": 4.6, "mean_absolute_difference_as_percent_of_the_mean_size": 1.2, "mean_absolute_difference_in_changes_between_members_as_percent_of_their_mean_size": 11.2}, "CCSD(T) against ωB97M-V": {"on_each_member's_sign": {"agree": 3, "disagree": 0}, "on_each_pair's_order": {"agree": 2, "disagree": 0, "too_close_to_tell": 1}, "mean_difference": 2.4, "mean_absolute_difference_as_percent_of_the_mean_size": 0.6, "mean_absolute_difference_in_changes_between_members_as_percent_of_their_mean_size": 6.1}, "ωB97M-V in C-PCM against ωB97M-V": {"on_each_member's_sign": {"agree": 3, "disagree": 0}, "on_each_pair's_order": {"agree": 3, "disagree": 0}, "mean_difference": 1.97, "mean_absolute_difference_as_percent_of_the_mean_size": 0.5, "mean_absolute_difference_in_changes_between_members_as_percent_of_their_mean_size": 2.8}}}]}